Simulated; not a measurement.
{"formula": "YHfNi2Al4", "space_group": "Amm2", "property": "optical response and colour of a metal", "method": {"name": "r²SCAN", "program": "dft", "known_error": "In our tests on 21 metals, its reflectance near 633 nm missed the measured one by 4 percentage points in the median, but by 19 to 28 in copper, TiN and AuAl₂, and in an earlier test by 38 in VN."}, "notes": ["The spectrum is that of independent particles, without local fields or spin–orbit coupling. The free electrons' damping isn't calculated, but taken as 0.1 eV. The transitions between bands are smeared by 0.1 eV, and their lifetimes, which would smooth peaks and dips, are left out.", "A reflectance is a flat surface's at normal incidence, and the colour is that of its mirror reflection in daylight. They and ε are means over polarisations. The film is free-standing and has that mean ε, and the sunlight is AM1.5G. The sphere is far smaller than the wavelength, and a value for a range is a mean over photon energy.", "The lowest plasmon is taken as the first energy at which ε₁ rises through zero with an ε₂ under 2, or under 5 if that zero is sharp. The strongest peak of energy loss can lie far higher. Over 8 eV ε₁ often grazes zero, so the plasmon can be many eV wide, and another zero could have counted. Its energy hasn't been tested against measurement."], "values": {"unscreened_plasma_energy_of_free_electrons_eV": 3.33, "least_unscreened_plasma_energy_over_polarisations_eV": 1.84, "polarisation_of_plasmon_and_onset": "along b", "lowest_plasmon_eV": 15.84, "interband_onset_eV": null, "reflectance_percent": {"450 nm": 49, "550 nm": 54, "633 nm": 55, "650 nm": 56}, "permittivity_at_633_nm": {"ε1": 0.19, "ε2": 23}, "interband_ε2": {"0.5 eV": 20, "0.75 eV": 23, "1 eV": 30, "1.25 eV": 36, "1.5 eV": 31, "2 eV": 22, "3 eV": 12, "5 eV": 10}, "colour_CIELAB": {"L*": 79, "a*": -1, "b*": 5, "C*": 5}, "sunlight_absorbed_by_an_opaque_piece_percent": 44, "daylight_through_a_10_nm_film_percent": 22, "width_of_hyperbolic_range_eV": 0.11, "absorption_of_a_small_sphere_in_water_um2_per_um3": {"400 to 700 nm": 15, "700 to 1350 nm": 4.0}, "mean_interband_ε2_from_800_to_2500_nm": 29}, "structure": {"cell": {"a": 6.629, "b": 4.064, "c": 9.706}, "sites": [["Y", "2a", 0, 0, 0], ["Hf", "2b", 0.5, 0, 0.1326], ["Ni", "2a", 0, 0, 0.2791], ["Ni", "2b", 0.5, 0, 0.8601], ["Al", "4c", 0.2054, 0, 0.7128], ["Al", "4c", 0.3069, 0, 0.417]], "relaxed_in": "r²SCAN", "starting_structure": "a calculated one from the Open Quantum Materials Database"}, "ground_state": {"method": "r²SCAN", "program": "dft", "energy_above_hull_meV_per_atom": 29, "magnetic_order": "none"}, "notes_on_the_results": {"notes": ["The free electrons' plasma energy is 3.33 eV (1.8 along a, 3.9 along b and 3.8 along c). The plasmon is given for light polarised along b, where the crystal conducts best. That polarisation's ε₁ first rises through zero at 0.78 eV, but with an ε₂ of 22 that is too damped to count as a plasmon. The lowest zero that is sharp, or has little loss, is the plasmon at 15.84 eV.", "Up to 8 eV, the mean ε₂ of the transitions between bands has a local peak of 36 at 1.3 eV. For light polarised along b, the ε₂ of the transitions between bands is already over 1 at 0.3 eV, the lowest energy that is looked at, so no onset is given. A clear window, in which it stays under 1 just above the plasmon, is looked for only where the plasmon lies under 5 eV.", "At 633 nm, by axis, ε is 1.1 + 26i along a, −0.24 + 17i along b and −0.28 + 25i along c. Depending on the polarisation, it reflects 57% along a, 52% along b and 57% along c, a contrast of 6 points by the unrounded values.", "The absorption of a small sphere of it in water has no strong, clear peak between 0.5 and 5 eV, but rises to 51 μm² per μm³ by 5 eV. The sphere's plasmon needs ε₁ near −3.5 and a small ε₂.", "From 0.40 eV to 0.51 eV the crystal is hyperbolic: ε₁ is negative for one polarisation and positive for another, and in both larger in size than ε₂. The loss matters least at 0.46 eV, where ε is 31 + 23i along a, −47 + 44i along b and −38 + 28i along c. Its lower end is set by the positive ε₁, and just beyond it ε is 24 + 26i along a. Its upper end is set by the negative ε₁, and just beyond it ε is −35 + 35i along b."]}, "run_times": {"this_property": ["r²SCAN single point with independent-particle optics (8 atoms, 540 k-points, 270-point k-mesh for the optics, 103 bands, k·p interpolation between the k-points): 85 s on 4 vCPUs (AMD EPYC)."]}}